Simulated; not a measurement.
{"formula": "C20H24N2", "space_group": "P-1", "property": "Bader charges", "method": {"name": "r²SCAN+rVV10, with Bader's analysis of the density", "program": "our DFT code", "known_error": "In our tests on over 100 crystals, our DFT code's and VASP's mean charges of an element differed by 0.01 e in the median, and by about 0.3 e at most, in perchlorates, where our DFT code's match a calculation with all the electrons."}, "notes": ["Sites are numbered by element in the order of the structure's list, and are given only where an element's atoms differ by 0.05 e or more.", "A Bader charge is not an oxidation state: in a salt it's usually smaller, and in an alloy it also counts how the atoms share the space.", "Our own script averages the atoms' charges, and gives any maximum of the density on a bond between two like atoms of a non-metal or metalloid to those atoms.", "The remaining notes are on the crystal's structure and ground state.", "In a crystal of molecules, the gap in r²SCAN+rVV10 was typically 35 to 45% narrower than by G₀W₀ in our tests."], "values": {"mean_charges_e": {"C": 0.09, "H": 0.03, "N": -1.29}, "charges_of_unlike_sites_e": {"C1": -0.01, "C2": 0.75, "C3": 0.35, "C4": 0.01, "C5": -0.04, "C6": -0.02, "C7": -0.01, "C8": -0.03, "C9": -0.05, "C10": -0.04, "H1": 0.04, "H2": 0.02, "H3": 0.02, "H4": 0.04, "H5": 0.06, "H6": 0.05, "H7": 0.02, "H8": 0.04, "H9": 0.04, "H10": 0.0, "H11": 0.02, "H12": 0.03}, "mean_basin_volumes_Å3": {"C": 9.9, "H": 6.9, "N": 15.2}}, "structure": {"cell": {"a": 7.45, "b": 7.572, "c": 7.988, "alpha": 71.12, "beta": 84.82, "gamma": 70.49}, "sites": [["C", "2i", 0.0724, 0.2505, 0.4953], ["C", "2i", 0.0763, 0.4215, 0.0621], ["C", "2i", 0.1815, 0.095, 0.2521], ["C", "2i", 0.1903, 0.0831, 0.4306], ["C", "2i", 0.2469, 0.4713, 0.0911], ["C", "2i", 0.2868, 0.9576, 0.9982], ["C", "2i", 0.2957, 0.9408, 0.1894], ["C", "2i", 0.3143, 0.9131, 0.5449], ["C", "2i", 0.4206, 0.7759, 0.3077], ["C", "2i", 0.4296, 0.7604, 0.4849], ["H", "2i", 0.0755, 0.6956, 0.5512], ["H", "2i", 0.0742, 0.2044, 0.6396], ["H", "2i", 0.1275, 0.3749, 0.4486], ["H", "2i", 0.1514, -0.0493, 0.9624], ["H", "2i", 0.2049, 0.5873, 0.1541], ["H", "2i", 0.3072, 0.5321, 0.9644], ["H", "2i", 0.3025, 0.096, 0.9108], ["H", "2i", 0.3213, 0.9036, 0.6826], ["H", "2i", 0.353, 0.3414, 0.1742], ["H", "2i", 0.4008, 0.8372, 0.9692], ["H", "2i", 0.5133, 0.6591, 0.2586], ["H", "2i", 0.4718, 0.3692, 0.4256], ["N", "2i", 0.0492, 0.2553, 0.1333]], "relaxed_in": "r²SCAN+rVV10", "starting_structure": "a measured one from the Crystallography Open Database"}, "ground_state": {"method": "r²SCAN+rVV10", "program": "our DFT code", "energy_above_hull_meV_per_atom": 134, "magnetic_order": "none"}, "notes_on_the_results": {"notes": ["The basins leave out 2% of the cell, where the density is under 0.001 electrons per bohr³.", "The remaining notes are on the crystal's structure and ground state.", "Its volume ends 7% smaller than in the measured structure from which it began. The calculation leaves out thermal and zero-point expansion."]}, "run_times": {"this_property": ["Our DFT code, r²SCAN+rVV10 single point with Bader charges (46 atoms, 112 k-points): 21 s on 16 vCPUs (AMD EPYC)."]}}